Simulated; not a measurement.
{"material": "amorphous Zr₃₆Cu₂₉Y₂₄B₁₁", "family": "amorphous metals", "design": {"base": "Zr", "second": "Y", "second_percent": 24, "third": "Cu", "third_percent": 29, "fourth": "B", "fourth_percent": 11}, "nominal_atomic_percent": {"B": 11.0, "Cu": 29.0, "Y": 24.0, "Zr": 36.0}, "method": "One cell of this glass, which learned potentials quenched from the melt and DFT then relaxed. One cell's values scatter about the glass's. So fast a quench leaves more disorder than a real glass has, and the composition may really crystallise or unmix. VASP then calculated the cells in r²SCAN at one k-point, without spin. A cell counts as relaxed if no force is over 0.15 eV/Å. For the moduli, our DFT code relaxed the atoms of this cell further, to a tolerance of 0.01 eV/Å, in r²SCAN at one k-point, at VASP's volume and with spin treated as in VASP. No atom moved by more than 0.04 Å. Our DFT code then relaxed the atoms again under each of six strains, at ±1%. A cell gives no moduli if an atom then moves by over 0.15 Å. One k-point is coarse for a metal, so a finer mesh could move the moduli either way. The moduli are Voigt's averages, an upper bound. Neighbours are counted within the mean of their solid-angle shells (but within 0.4 Å of the sum of their covalent radii for a pair of B or P with B, Si, P or Ge), and their means are over the atoms. The mean bond length averages each kind of bond's median. The formation energy is from the elements' crystals and molecules, whose runs had their own cutoff and k-meshes, with no correction.", "check_against_measurements": {"summary": "Against measurements on amorphous metals, this method's mean error, and its root-mean-square error in a change, were: density 3% high and 9% (31 cases); Young's modulus 9% low and 17% (58 cases, and 2 with no value). Over amorphous materials of all sorts, they were 1% high and 2% for 50 bond lengths, and 1% high and 13% for 53 coordination numbers. No formation energy or thermal conductivity was compared. Magnetisations were compared almost only for alloys rich in Fe, Co and Ni. The spins start parallel, so a dilute alloy can keep a moment here and really be no ferromagnet, as Co₄₅Y₅₅ did, with 0.12 T. Moduli for which DFT relaxed the atoms under strain, as here, weren't compared with measurements. In those that were, a learned potential proposed how the atoms shift, which relaxes them less fully, and so gives stiffer values. So this record's method is probably further below measured moduli, on average, than that comparison shows.", "properties": {"density": {"bar": "missed, with an error in a change of 9%, against a bar of 5.5% and 80% for predicting no change", "least_change_taken_as_resolved": "10%"}, "Young's modulus": {"bar": "unchecked", "least_change_taken_as_resolved": "22%"}}}, "atoms_in_the_cell": {"B": 11, "Cu": 29, "Y": 24, "Zr": 36}, "density_g_per_cm3": 6.128, "youngs_modulus_gpa": 53.175, "mean_coordination": 11.74, "mean_bond_length_angstrom": 3.015, "formation_energy_ev_per_atom": -0.07, "bulk_modulus_gpa": 81.48, "shear_modulus_gpa": 19.111, "failures": [], "structure_from_the_learned_potential": {"cubic_cell_side_angstrom": 12.638, "positions_angstrom": {"B": [[4.839, 12.017, 8.066], [1.623, 12.085, 6.725], [12.165, 1.737, 4.704], [1.786, 10.902, 8.009], [9.916, 4.05, 2.134], [2.104, 0.277, 1.752], [2.483, 7.848, 0.691], [7.232, 4.479, 8.652], [0.025, 2.357, 12.437], [9.504, 10.454, 2.944], [1.639, 10.765, 9.708]], "Cu": [[9.586, 9.158, 8.129], [4.038, 9.946, 3.926], [8.212, 8.982, 3.79], [2.114, 1.927, 0.276], [0.475, 4.309, 8.059], [2.925, 8.145, 5.406], [0.887, 7.606, 3.718], [0.703, 1.097, 10.736], [6.398, 10.387, 5.025], [6.257, 2.107, 2.988], [8.336, 0.212, 11.074], [12.148, 12.247, 5.795], [12.395, 4.335, 0.163], [3.563, 5.715, 5.311], [6.131, 9.558, 2.428], [2.868, 1.331, 6.394], [0.451, 6.334, 11.158], [9.102, 10.878, 9.859], [5.58, 8.011, 10.181], [6.952, 3.045, 5.107], [9.095, 4.99, 9.75], [2.06, 6.084, 9.11], [10.441, 1.275, 5.938], [0.066, 11.181, 11.115], [4.364, 3.071, 5.358], [8.028, 0.875, 5.759], [7.866, 8.479, 6.138], [11.968, 9.887, 0.503], [10.867, 0.222, 10.736]], "Y": [[7.696, 7.043, 8.418], [10.028, 2.019, 0.589], [6.354, 0.967, 0.478], [6.87, 10.474, 7.954], [11.508, 6.297, 8.88], [9.651, 11.347, 0.36], [5.237, 0.416, 5.232], [10.456, 8.606, 11.047], [2.254, 4.907, 1.506], [7.374, 6.399, 11.592], [5.828, 2.041, 7.975], [1.672, 10.16, 2.015], [9.17, 0.65, 8.374], [9.497, 10.826, 5.627], [7.526, 2.964, 10.807], [8.403, 5.869, 3.994], [10.565, 7.5, 5.994], [0.202, 1.626, 7.448], [11.73, 5.483, 3.211], [11.858, 11.035, 8.536], [1.753, 3.816, 10.766], [7.645, 12.108, 3.12], [0.676, 9.813, 5.56], [11.22, 3.074, 10.132]], "Zr": [[7.644, 4.047, 1.537], [7.113, 9.862, 11.524], [4.351, 9.344, 0.26], [1.471, 8.541, 8.406], [11.086, 12.37, 3.281], [3.566, 6.763, 11.428], [1.678, 3.498, 4.781], [8.869, 3.759, 7.129], [4.272, 11.879, 2.228], [0.066, 2.412, 2.409], [2.838, 11.932, 11.928], [4.256, 2.091, 10.983], [3.038, 4.005, 7.594], [3.669, 10.582, 6.526], [9.414, 2.565, 3.89], [10.144, 5.519, 0.169], [3.944, 10.049, 9.559], [5.968, 5.072, 6.6], [5.664, 12.351, 10.321], [0.184, 7.276, 0.909], [4.227, 7.351, 7.709], [0.035, 0.076, 0.571], [11.268, 9.007, 2.983], [3.387, 7.47, 2.851], [6.071, 6.866, 1.61], [1.477, 9.01, 11.417], [3.557, 2.104, 2.556], [11.471, 4.003, 5.922], [5.222, 4.741, 3.447], [5.084, 4.919, 9.623], [1.047, 6.309, 6.131], [5.01, 4.127, 0.256], [2.783, 0.294, 8.879], [5.739, 7.819, 4.682], [8.796, 8.43, 1.33], [1.625, 0.226, 4.229]]}}, "structure_relaxed_by_dft": {"cubic_cell_side_angstrom": 12.599, "positions_angstrom": {"B": [[4.797, 11.967, 8.047], [1.583, 12.029, 6.715], [12.119, 1.721, 4.649], [1.781, 10.857, 7.996], [9.851, 4.003, 2.09], [2.092, 0.242, 1.746], [2.569, 7.9, 0.666], [7.263, 4.366, 8.559], [0.032, 2.401, 12.392], [9.519, 10.502, 2.91], [1.631, 10.721, 9.7]], "Cu": [[9.56, 9.133, 8.118], [4.01, 9.885, 3.969], [8.236, 9.028, 3.808], [2.092, 1.934, 0.289], [0.507, 4.36, 8.094], [2.967, 8.098, 5.481], [0.834, 7.567, 3.732], [0.651, 1.125, 10.694], [6.351, 10.372, 4.962], [6.107, 1.994, 2.946], [8.246, 0.106, 11.018], [12.107, 12.183, 5.814], [12.359, 4.386, 0.155], [3.547, 5.691, 5.271], [6.1, 9.509, 2.416], [2.87, 1.304, 6.388], [0.354, 6.309, 11.053], [9.115, 10.784, 9.837], [5.608, 8.047, 10.162], [6.957, 3.028, 4.929], [8.996, 4.98, 9.763], [2.129, 6.034, 9.096], [10.433, 1.28, 5.957], [0.079, 11.148, 11.115], [4.332, 3.017, 5.336], [8.014, 0.951, 5.82], [7.825, 8.559, 6.111], [11.966, 9.828, 0.481], [10.848, 0.298, 10.678]], "Y": [[7.71, 6.951, 8.27], [10.006, 2.024, 0.516], [6.31, 0.798, 0.467], [6.858, 10.472, 7.952], [11.395, 6.362, 8.798], [9.676, 11.298, 0.34], [5.257, 0.409, 5.279], [10.343, 8.473, 11.084], [2.271, 4.878, 1.553], [7.302, 6.46, 11.589], [5.797, 2.033, 8.0], [1.692, 10.144, 1.961], [9.147, 0.656, 8.4], [9.479, 10.874, 5.661], [7.504, 2.914, 10.799], [8.384, 5.802, 3.958], [10.52, 7.558, 5.942], [0.204, 1.654, 7.388], [11.647, 5.476, 3.175], [11.851, 11.007, 8.537], [1.741, 3.821, 10.765], [7.667, 12.123, 3.129], [0.708, 9.75, 5.543], [11.185, 3.168, 10.051]], "Zr": [[7.58, 3.906, 1.554], [7.115, 9.939, 11.573], [4.422, 9.358, 0.229], [1.514, 8.452, 8.348], [11.084, 12.324, 3.258], [3.563, 6.718, 11.366], [1.628, 3.541, 4.663], [8.869, 3.698, 7.011], [4.241, 11.85, 2.334], [0.014, 2.437, 2.364], [2.82, 11.884, 11.876], [4.223, 2.094, 11.05], [3.046, 3.994, 7.54], [3.63, 10.62, 6.493], [9.502, 2.549, 3.887], [10.067, 5.486, 0.139], [3.927, 10.002, 9.541], [5.955, 4.974, 6.559], [5.569, 12.312, 10.296], [0.282, 7.249, 0.905], [4.284, 7.287, 7.715], [0.047, 0.093, 0.598], [11.271, 9.055, 2.963], [3.331, 7.497, 2.846], [5.982, 6.764, 1.618], [1.466, 8.895, 11.315], [3.514, 2.101, 2.58], [11.414, 4.113, 5.949], [5.177, 4.706, 3.429], [5.123, 4.889, 9.573], [1.013, 6.243, 6.102], [4.991, 4.114, 0.254], [2.728, 0.3, 8.864], [5.763, 7.771, 4.66], [8.733, 8.348, 1.362], [1.616, 0.217, 4.234]]}}, "run_times": ["tight r²SCAN relaxation in our DFT code, 6 runs (100 atoms): 48 to 170 s each on 16 vCPUs (AMD EPYC, Intel Xeon).", "r²SCAN relaxations in our DFT code at a strain of each sign, 21 runs (100 atoms): 81 to 210 s each on 16 vCPUs (AMD EPYC, Intel Xeon)."]}